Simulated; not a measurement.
{"property": "how strain changes a point defect's energies", "host": "fcc Rh", "formula": "Rh", "defect": "Nb on a site of Rh", "symbol": "Nb_Rh", "method": "Plane-wave PAW DFT, in a supercell of 108 sites with 6×6×6 k-points, Methfessel–Paxton smearing of 0.2 eV and the defect's own symmetry, at 0 K and without vibrations, dispersion or spin–orbit coupling. It started on that site and was rattled and relaxed, and no other site was searched. PBEsol relaxed the atoms to 0.005 eV/Å without strain, and to 0.01 at each strain of the series. r²SCAN and RPBE each moved the atoms again, without strain. Each method has its own lattice and elastic constants, and its cutoff's middle is 390 eV in PBEsol, 450 eV in r²SCAN and 390 eV in RPBE. Each relaxed cell was searched for lower electronic states of that symmetry. A strained one starts from the unstrained structure and magnetic order, so another form may come lower under strain. Dipoles come from the stress less the perfect supercell's, averaged over the defect's own symmetry.", "known_error": "On about 4×4×4 k-points the main method (PBEsol, or RPBE in Fe, Co and Ni) missed 63 measured volumes of solutes and vacancies in elemental metals by just over 25% of their mean size on average, with every clear sign right, which narrowly fails a mark that was set beforehand. It was worst in iron and for both vacancies that were checked, whose contractions came out about twice the measured ones. No compound was checked. The series' departures from straight lines depend on the k-mesh, and are unsure.", "definitions": "Strain and stress are positive in tension. The conventional cell's a lies along x and its b in the plane of x and y, and tensors are listed as xx, yy, zz, yz, xz and xy. The elastic dipole is minus the formation energy's slope in the strain, with the atoms' chemical potentials fixed. The relaxation volume is that energy's slope in the pressure, where 1 Å³ is 6.24 meV/GPa. It's the crystal's change of volume at a fixed number of sites. An atom's listed neighbours are only its nearest, and may leave out bonds that are over about a tenth longer. Under biaxial strain the crystal is a film on the named plane with a free face, and under uniaxial stress a bar along the named direction with free sides, both by linear elasticity.", "notes": [], "host_crystal": {"space_group": "Fm-3m", "a_b_c_Å": {"PBEsol": [3.78, 3.78, 3.78], "r²SCAN": [3.8, 3.8, 3.8], "RPBE": [3.853, 3.853, 3.853]}, "volume_per_atom_Å3": {"PBEsol": 13.5, "r²SCAN": 13.72, "RPBE": 14.3}, "bulk_modulus_GPa": {"PBEsol": 296, "r²SCAN": 282, "RPBE": 239}, "elastic_constants_in_PBEsol_GPa": {"C11": 473, "C12": 208, "C44": 214}}, "structure_in_PBEsol": {"point_group_within_0.04_Å": "m-3m", "in_words": "One Nb has 12 Rh at 2.68 Å, and lies on a site of Rh, which in the perfect crystal has 12 neighbours at a mean 2.67 Å.", "nearest_atoms_Å": ["Nb 0.00 0.00 0.00", "Rh 1.89 1.89 0.00", "Rh 1.89 0.00 1.89", "Rh 1.89 0.00 -1.89", "Rh -1.89 1.89 0.00", "Rh -1.89 -1.89 0.00", "Rh 0.00 -1.89 -1.89", "Rh -1.89 0.00 1.89", "Rh 0.00 1.89 1.89", "Rh 0.00 -1.89 1.89", "Rh 1.89 -1.89 0.00", "Rh -1.89 0.00 -1.89", "Rh 0.00 1.89 -1.89"]}, "Bader_charges_and_volumes_in_PBEsol": "Nb +1.39 e and 11.5 Å³", "elastic_dipole_eV": {"PBEsol": [6.2, 6.2, 6.2, 0.0, 0.0, 0.0], "r²SCAN": [6.2, 6.2, 6.2, 0.0, 0.0, 0.0], "RPBE": [5.1, 5.1, 5.1, 0.0, 0.0, 0.0]}, "relaxation_volume_Å3": {"PBEsol": 3.4, "r²SCAN": 3.5, "RPBE": 3.4}, "slopes_of_the_formation_energy": {"meV_per_%_of_biaxial_strain": {"(1 1 1)": {"PBEsol": -91, "r²SCAN": -91, "RPBE": -76}}, "meV_per_%_of_strain_under_uniaxial_stress": {"[1 0 0]": {"PBEsol": -24, "r²SCAN": -24, "RPBE": -20}}}, "agreement_of_the_methods": "Each of the defect's volumes and slopes has 3 methods. Of the 3 that aren't close to zero, they agree on every sign, and their range is a median 16% of the largest size.", "series_in_PBEsol": {"hydrostatic_pressure": {"volume_change_%": [-1.5, 0.0, 1.5], "pressure_GPa": [4.63, 0.0, -4.26], "defect": {"change_in_formation_energy_meV": [95, 0, -92], "mean_distance_from_Nb_to_its_12_nearest_Rh_Å": [2.664, 2.677, 2.69]}}, "biaxial_strain_on_(1 1 1)": {"strain_%": [-2.0, -1.0, 0.0, 1.0, 2.0], "stress_GPa": [-14.8, -6.96, 0.0, 6.14, 11.53], "volume_change_per_unit_strain": 1.47, "defect": {"change_in_formation_energy_meV": [193, 94, 0, -89, -174], "mean_distance_from_Nb_to_its_12_nearest_Rh_Å": [2.652, 2.664, 2.677, 2.689, 2.702]}}, "uniaxial_stress_along_[1 0 0]": {"strain_%": [-1.0, 0.0, 1.0], "stress_GPa": [-3.49, 0.0, 3.43], "volume_change_per_unit_strain": 0.39, "defect": {"change_in_formation_energy_meV": [23, 0, -25], "mean_distance_from_Nb_to_its_12_nearest_Rh_Å": [2.674, 2.677, 2.68]}}}, "run_times": ["PBEsol relaxation, in the DFT code (108 atoms): 38 s on 32 vCPUs (AMD EPYC).", "PBEsol relaxation and search for lower states of the perfect supercell, in the DFT code (108 atoms): 90 s on 32 vCPUs (AMD EPYC).", "PBEsol relaxation and search for lower states, in the DFT code (108 atoms): 315 s on 32 vCPUs (Intel Xeon).", "PBEsol relaxations and searches for lower states under strain of the perfect supercell, in the DFT code, 3 runs (108 atoms): 235 to 547 s each on 32 vCPUs (AMD EPYC).", "PBEsol relaxations and searches for lower states under strain, in the DFT code, 3 runs (108 atoms): 580 to 1,868 s each on 32 vCPUs (AMD EPYC, Intel Xeon).", "r²SCAN relaxation and search for lower states of the perfect supercell, in the DFT code (108 atoms): 166 s on 32 vCPUs (AMD EPYC).", "r²SCAN relaxation and search for lower states, in the DFT code (108 atoms): 591 s on 32 vCPUs (AMD EPYC).", "RPBE relaxation and search for lower states of the perfect supercell, in the DFT code (108 atoms): 82 s on 32 vCPUs (AMD EPYC).", "RPBE relaxation and search for lower states, in the DFT code (108 atoms): 294 s on 32 vCPUs (Intel Xeon)."]}